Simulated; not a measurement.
{"formula": "Ba3MgPtO6", "space_group": "R-3c", "property": "Seebeck coefficient against doping and temperature", "of": {"carriers": "electrons"}, "method": {"name": "Boltzmann equation at a constant relaxation time, on r²SCAN's bands with spin–orbit coupling", "program": "The DFT code and BoltzTraP2 26.3.1", "known_error": "In our only tests with gaps over 1 eV in r²SCAN, on three oxides and TiCoSb, whose gaps reach 2.2 eV, it fell short of all 14 measured coefficients, typically by a third."}, "notes": ["BoltzTraP2 interpolated the bands from 31 k-points that symmetry leaves distinct, and misses further points near the edges by about 2 meV.", "Each mass is that of one parabolic band with as many electrons and the same conductivity or Seebeck coefficient.", "The values without an axis are for grains of all orientations side by side.", "While one sign of carrier conducts, the coefficient depends on how the relaxation time changes with energy, and not on its length. The second set of values has scattering in proportion to the density of states, which in doped crystals missed measurements by more, nearly always falling short, and sometimes had the wrong sign.", "Doping only moves the Fermi level in the static crystal's bands, which is crude at 10²¹ per cm³. Phonon drag and polarons are left out, and whether the crystal can be so doped or so heated isn't calculated.", "The remaining notes are on the crystal's structure and ground state.", "In our tests on compounds of Rh, Ir, Pd, Pt or Au with oxygen or a halogen, the gap in r²SCAN was typically 30 to 50% narrower than HSE06's, which may itself be too wide.", "With spin–orbit coupling a gap in r²SCAN is usually too narrow, so it needn't be nearer the real one than the gap without."], "caution": "Some of these results are doubtful; see the notes after them.", "values": {"net_doping_per_cm3": [1e+18, 1e+19, 1e+20, 1e+21], "seebeck_coefficient_microvolt_per_K": {"300 K": [-780, -582, -384, -193], "600 K": [-841, -642, -444, -246], "900 K": [-860, -661, -463, -263]}, "seebeck_coefficient_with_scattering_by_density_of_states_microvolt_per_K": {"300 K": [-719, -521, -324, -142], "600 K": [-814, -616, -418, -225], "900 K": [-850, -652, -454, -257]}, "seebeck_coefficient_by_axis_microvolt_per_K": {"a": {"300 K": [-777, -578, -381, -187], "600 K": [-836, -638, -440, -242], "900 K": [-856, -658, -460, -260]}, "c": {"300 K": [-787, -589, -392, -205], "600 K": [-849, -650, -452, -254], "900 K": [-866, -667, -469, -269]}}, "conductivity_over_relaxation_time_1e18_per_ohm_m_s": {"300 K": [0.0029, 0.029, 0.29, 2.6], "600 K": [0.002, 0.02, 0.19, 1.8], "900 K": [0.0015, 0.015, 0.15, 1.4]}, "conductivity_over_relaxation_time_by_axis_1e18_per_ohm_m_s": {"a": {"300 K": [0.003, 0.03, 0.29, 2.7], "600 K": [0.0019, 0.019, 0.19, 1.8], "900 K": [0.0014, 0.014, 0.14, 1.4]}, "c": {"300 K": [0.0027, 0.027, 0.27, 2.5], "600 K": [0.002, 0.02, 0.2, 1.9], "900 K": [0.0016, 0.016, 0.16, 1.5]}}, "fermi_level_above_the_conduction_band_bottom_eV": {"300 K": [-0.17, -0.11, -0.05, 0.01], "600 K": [-0.41, -0.29, -0.17, -0.04], "900 K": [-0.65, -0.48, -0.3, -0.11]}, "conductivity_mass_in_electron_masses": {"300 K": [9.7, 9.7, 9.8, 11], "600 K": [14, 14, 14, 15], "900 K": [19, 19, 19, 20]}, "seebeck_mass_in_electron_masses": {"300 K": [9.2, 9.2, 9.2, 9.0], "600 K": [7.4, 7.4, 7.3, 7.1], "900 K": [5.7, 5.7, 5.7, 5.4]}, "highest_power_factor_over_relaxation_time_1e10_W_per_m_K2_s": {"300 K": 9.8, "600 K": 11, "900 K": 9.8}, "doping_at_that_power_factor_per_cm3": {"300 K": 1e+21, "600 K": 1e+21, "900 K": 1e+21}, "seebeck_coefficient_at_that_power_factor_microvolt_per_K": {"300 K": -193, "600 K": -246, "900 K": -263}, "gap_of_these_bands_eV": 2.98}, "structure": {"cell": {"a": 10.156, "c": 11.356}, "sites": [["Ba", "18e", 0.3633, 0, 0.25], ["Mg", "6a", 0, 0, 0.25], ["Pt", "6b", 0, 0, 0], ["O", "36f", 0.0172, 0.1619, 0.3836]], "relaxed_in": "r²SCAN", "starting_structure": "a guess, made by putting other elements into another crystal's structure, and relaxing or resizing it with learned potentials"}, "ground_state": {"method": "r²SCAN", "program": "dft", "energy_above_hull_meV_per_atom": 0, "magnetic_order": "none"}, "notes_on_the_results": {"notes": ["The electrons are so heavy that they may hop rather than move in bands, which the calculation assumes.", "The bands have a gap of 2.98 eV, against a gap of 3.09 eV without spin–orbit coupling.", "Within 0.3 eV of their bottom, the conduction bands have minima at Γ (one valley), at the zone-boundary point k = (0.5, 0, 0.5) (3 valleys, 0.06 eV higher), at Γ (one valley, 0.06 eV higher), at a point near k = (0, 0, 0.4) (2 valleys, 0.11 eV higher) and further off at other points. Here k is in the reciprocal axes of the conventional cell. Valleys with a barrier of under 15 meV between them count as one.", "The highest power factor is sought among the dopings of 10¹⁷ to 10²¹ per cm³ that give the coefficient the carriers' own sign, and leave the Fermi level within 0.5 eV of the gap. At 300, 600 and 900 K it is still rising at one of those limits."]}, "run_times": {"this_property": ["r²SCAN+SOC single point with band energies, 2 runs (22 atoms, 32 k-points): 20 s (bands at 23 k-points) and 42 s (bands at 48 k-points) on 16 vCPUs (AMD EPYC).", "BoltzTraP2, band interpolation and Boltzmann transport (22 atoms, 14 bands, 31 irreducible k-points): 4 s on 4 vCPUs (AMD EPYC).", "BoltzTraP2, band interpolation and search for valleys (22 atoms, 14 bands, 31 irreducible k-points): 2 s on 4 vCPUs (AMD EPYC).", "Together these used 17 vCPU-minutes."]}}